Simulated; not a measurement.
{"formula": "Cs4KTl3Br8", "space_group": "R-3m", "property": "relaxed structure and formation energy", "method": {"name": "r²SCAN+rVV10", "program": "our DFT code"}, "notes": ["A learned potential took the relaxation's first steps, and DFT finished it. No distortion of lower symmetry was looked for, except any that an order of spins or orbitals brings, so the crystal may be unstable against one.", "The values with spin–orbit coupling rest on a further run, with no atom moved. All the others leave it out. In our tests on six compounds, our DFT code and VASP differed by 0.01 eV per atom on average in the coupling's effect on the formation energy.", "The hull is built from a list of measured and predicted phases of these elements, in the same method. Most of those were relaxed by a learned potential and then loosely by DFT, which in a few left the potential's cell as it was.", "Without spin–orbit coupling, which lowers free atoms of Tl, Pb, Bi and Po, the cohesive energy is too high.", "A label such as Cs1 counts that element's sites, in the structure's order.", "The formation energy is relative to bcc Cs, bcc K, hcp Tl and solid Br₂.", "Our list of phases has no other structure of this formula, so none was compared.", "Without spin–orbit coupling, the gap in r²SCAN+rVV10 of a halide of Tl or Pb is typically about 10% too narrow.", "With spin–orbit coupling a gap in r²SCAN+rVV10 is usually too narrow, so it needn't be nearer the real one than the gap without."], "caution": "Some of these results are doubtful; see the notes after them.", "values": {"formation_energy_eV_per_atom": -1.592, "energy_above_hull_meV_per_atom": 43, "cohesive_energy_eV_per_atom": 3.03, "band_gap_eV": 3.69, "density_g_per_cm3": 4.62, "volume_Å3_per_atom": 40.98, "magnetic_order": "none", "formation_energy_with_spin_orbit_eV_per_atom": -1.559, "band_gap_with_spin_orbit_eV": 3.47, "dimensions_of_bonding": 3, "is_polar": false, "nearest_neighbours_Å": {"K–Br": 3.31, "Tl–Br": 3.34, "Cs–Br": 3.56}, "neighbours": {"Cs1": "6 Br at 3.59 Å [CsBr₆ octahedron, angles 86 to 94°]", "Cs2": "6 Br at 3.56 Å [CsBr₆ octahedron, angles 85 to 95°]", "K": "6 Br at 3.31 Å [KBr₆ octahedron, angles 86 to 94°]", "Tl": "6 Br at 3.34 Å [TlBr₆ octahedron, angles 85 to 95°]", "Br1": "3 Tl at 3.34 Å and 3 Cs at 3.56 Å", "Br2": "1 K at 3.31 Å, 2 Tl at 3.34 Å and 3 Cs (2 at 3.56 and 1 at 3.59 Å)"}, "lowest_mixture_of_other_formulas": [{"formula": "CsBr", "space_group": "Pm-3m", "share_of_atoms": 0.5, "formation_energy_eV_per_atom": -2.06, "structure_is_from": "the Materials Project"}, {"formula": "TlBr", "space_group": "Pm-3m", "share_of_atoms": 0.375, "formation_energy_eV_per_atom": -0.954, "structure_is_from": "the Materials Project"}, {"formula": "KBr", "space_group": "Fm-3m", "share_of_atoms": 0.125, "formation_energy_eV_per_atom": -1.979, "structure_is_from": "the Materials Project"}], "energy_above_that_mixture_meV_per_atom": 43}, "structure": {"cell": {"a": 9.743, "c": 23.927}, "sites": [["Cs", "3a", 0, 0, 0], ["Cs", "9e", 0.5, 0, 0], ["K", "3b", 0, 0, 0.5], ["Tl", "9d", 0.5, 0, 0.5], ["Br", "6c", 0, 0, 0.2421], ["Br", "18h", 0.1653, 0.8347, 0.5747]], "relaxed_in": "r²SCAN+rVV10", "before_relaxation": {"source": "a calculated one from the Alexandria database", "space_group": "R-3m", "cell": {"a": 9.973, "c": 24.39}, "sites": [["Cs", "3a", 0, 0, 0], ["Cs", "9e", 0.5, 0, 0], ["K", "3b", 0, 0, 0.5], ["Tl", "9d", 0.5, 0, 0.5], ["Br", "6c", 0, 0, 0.2427], ["Br", "18h", 0.1658, 0.8342, 0.5756]]}}, "notes_on_the_results": {"notes": ["Through its 6 Br, Tl shares edges with 4 Tl. That count leaves out Cs and K.", "No moments survive from a start with parallel spins.", "Whether the band gap is direct is left open, since the calculated cell is nearly 4 copies of a smaller one, whose bands it folds together."], "on_the_method": {"known_error": "On compounds with a large volume per atom in our tests, it missed measured formation enthalpies by 0.06 eV per atom and volumes by 1.7% on average. Its competing phases and elements may have used any of our builds. Put on one zero, their energies agreed within 0.13 meV per atom in nine of ten, but about one magnetic run in fifty ended in another state."}}, "run_times": {"relaxation_and_ground_state": ["The learned potential PET-MAD, first guess at the structure, which DFT may not use (16 atoms): 15 s on 4 vCPUs (AMD EPYC).", "Our DFT code, r²SCAN+rVV10 single point, 2 runs (16 atoms): 14 s (2×2×2 k-mesh) and 37 s (16 k-points, spin-polarised) on 4 vCPUs (Intel Xeon).", "Our DFT code, r²SCAN+rVV10 relaxation, 2 runs (16 atoms): 6 s (4×4×4 k-mesh, 2 steps) and 14 s (16 k-points, 5 steps) on 16 vCPUs.", "Our DFT code, r²SCAN+rVV10 single point with band energies, 2 runs (16 atoms, 16 k-points): 5 s (bands at 15 k-points) and 8 s (bands at 26 k-points) on 16 vCPUs (AMD EPYC).", "Our DFT code, r²SCAN+rVV10+SOC single point with band energies, 2 runs (16 atoms, 2×2×2 k-mesh): 7 s (with a search for the band edges over many further k-points) and 17 s (bands at 9 k-points) on 16 vCPUs.", "Together these used 20 vCPU-minutes."]}}